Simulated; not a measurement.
{"formula": "Sr3Ga2P4", "space_group": "C2/c", "property": "point defect", "of": {"defect": "interstitial P"}, "method": {"name": "HSE06 supercell at one k-point, with the atoms held where r²SCAN left them after a search in PBEsol, and corrected for its size", "program": "VASP 6.6.1, with our DFT code for the band gap and the permittivities, and pydefect 0.10.1 for the correction", "known_error": "This sort of defect wasn't checked systematically, but donors' levels deeper than 0.1 eV were 0.3 eV from measured ones on average, and anion vacancies' 0.5 eV."}, "notes": ["Charges from +1 to −3 were calculated, in a supercell of 54 atoms whose images lie 10.2 Å apart. There, at one mean-value k-point, away from Γ, VASP relaxed 16 defect structures with PBEsol, and then, with r²SCAN, the best at each charge that the defect held. A relaxation stops, often at its first step in the second functional, once it is predicted to gain under 4 meV more in the first or 8 meV in the second, and that gain is counted. One that runs out of steps may have up to 50 meV left. The size correction (after Kumagai and Oba) uses a static permittivity of 14.8 to 18.5 by axis.", "Each charge's spin was chosen at a k-point that splits degenerate levels, and in PBEsol unless another came close there, so a higher one may be the true one. Only its likeliest places were calculated, so a lower one may have been missed. Only the nearest neighbours are listed, so longer bonds may be left out.", "The remaining notes are on the crystal's structure and ground state.", "The gap in r²SCAN is typically 20 to 30% too narrow, by our tests."], "caution": "Some of these results are doubtful; see the notes after them.", "values": {"host_band_gap_eV": 1.77, "stable_charges": [1, 0, -1], "transition_levels": [{"charges": "+1/0", "above_valence_band_eV": 0.56, "below_conduction_band_eV": 1.22}, {"charges": "0/-1", "above_valence_band_eV": 0.69, "below_conduction_band_eV": 1.08}]}, "structure": {"cell": {"a": 13.201, "b": 10.219, "c": 6.661, "beta": 90.41}, "sites": [["Sr", "4e", 0, 0.1003, 0.25], ["Sr", "8f", 0.1235, 0.3712, 0.5393], ["Ga", "8f", 0.2037, 0.1205, 0.9174], ["P", "8f", 0.1194, 0.3231, 0.0224], ["P", "8f", 0.1581, 0.0817, 0.5757]], "relaxed_in": "r²SCAN", "starting_structure": "a calculated one from the Materials Project"}, "ground_state": {"method": "r²SCAN", "program": "our DFT code", "energy_above_hull_meV_per_atom": 0, "magnetic_order": "none"}, "notes_on_the_results": {"notes": ["VASP then ran HSE06 on four of the defect's structures and on the perfect cell, with the atoms held. Those are the states that were stable in r²SCAN or might become so, and the hybrid hasn't tested any other charge. The valence-band top is the perfect cell's highest level, moved by r²SCAN's step from its k-point to the true top, and the gap of 1.8 eV is HSE06's by our DFT code.", "As the Fermi level rises through the gap, the defect's charge goes from +1 to 0, then −1. (+1/0) lies 0.56 eV above the valence-band top and 1.22 eV below the conduction-band bottom. (0/−1) lies 0.69 eV above the valence-band top and 1.08 eV below the conduction-band bottom.", "Counting from the valence-band top, the study from r²SCAN's energies, in the same gap, has (+1/0) at 0.49 eV; (0/−1) at 0.75 eV.", "At a charge of −1, it has 1 P at 2.16 Å and 1 Ga at 2.31 Å, and one P atom has moved 1.0 Å away from it. At a charge of 0, with one unpaired electron and 73% of the atoms' spin on three P, it has 2 P at 2.29 to 2.67 Å. At a charge of +1, it has 2 P at 2.25 to 2.35 Å.", "The charge 0 is stable by only 0.06 eV, which is within this method's error, so it may not be stable at all.", "The remaining notes are on the crystal's structure and ground state.", "Learned potentials relaxed some other structures of this formula and put them higher, and DFT didn't calculate them, so one may still be lower."]}, "run_times": {"this_property": ["Our DFT code, r²SCAN single point (18 atoms, 24 k-points): 11 s on 4 vCPUs (AMD EPYC).", "Our DFT code, HSE06 single point with band energies (18 atoms, 36 k-points, bands at 4 k-points): 2.8 min on 32 vCPUs (AMD EPYC).", "Our DFT code, r²SCAN single point with band energies (18 atoms, 50 k-points, bands at 4 k-points): 15 s on 4 vCPUs (AMD EPYC).", "Our DFT code, r²SCAN DFPT Γ-point phonons, permittivity and Born charges with their ground state (18 atoms, 32 k-points, further k-points of its own for the field's response): 2.4 min on 16 vCPUs (AMD EPYC).", "pydefect, finite-size charge corrections, 24 runs: 2 to 3 s each on 4 vCPUs (AMD EPYC), summing to 65 s.", "Its runs, timed or not, include those on the perfect crystal, and the semilocal search for the defect's structures."]}}